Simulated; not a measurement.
{"step": "Sc(MeCp)2* → Sc(MeCp)* + (MeCp)*", "abbreviations": {"MeCp": "methylcyclopentadienyl, C6H7"}, "face": "ScSi(010)", "about": "Part of a network of reactions for the thermal atomic layer deposition of ScSi on itself. The slab was cut from the crystal at rev-vdW-DF2's lattice (a = 3.975, b = 9.870, c = 3.658 Å), and is 7.6 Å thick, with its lowest 50% of atoms held and Sc and Si outermost. In rev-vdW-DF2 it had the lowest surface energy of 26 endings of 9 low-index faces that aren't polar, each in its smallest cell, at chemical potentials midway between those of the film's equilibria with its two neighbouring solids. In rev-vdW-DF2's tests of this slab with Cl, CO and an adatom, a finer k-mesh than the energies' moved an energy of adsorption by up to 0.01 eV (0.6%), a wider cell (where the site was the same) by 0.007 eV (0.3%), and more held layers by 0.02 eV (1.1%), where the percentages are of those energies' mean size. Its low work function can bring the program's warning of density in the vacuum, but 7.5 Å more vacuum moved the energies of HN(CH₃)₂, CH₃ and Br by at most 0.001 eV (0.1% of their binding).", "method": "Plane-wave PAW DFT in our DFT code. rev-vdW-DF2 made the structures and vibrations, from starts that learned potentials proposed, and r²SCAN+rVV10, optB88-vdW and RPBE are single points on those structures. optB88-vdW is close kin to rev-vdW-DF2, so their agreement shows little, and RPBE has no dispersion, so it binds large fragments too weakly. A star marks what is adsorbed. Each fragment is alone in its cell on a clean face, where a film that grows is crowded and rough. Energies are electronic, with no zero-point energy unless they say so. The slab is Sc44Si44, with its lowest 44 atoms held, in a cell of 1.60 nm² by 27.5 Å, with a dipole correction. Its k-mesh is 2×2 shifted for structures and 2×2 shifted for energies, which are extrapolated from a Gaussian smearing of 0.2 eV. Each energy had a search for lower electronic states. rev-vdW-DF2's also tested for a magnet, and the other methods have spin only where it found one. Wavenumbers are with the slab held still, so by the reduced mass the stretch of a bond to one of its atoms is too low, by up to about half where that atom is much the lighter. Reactants and products are each at their lowest found, and apart, from runs that aren't among those timed here. Atoms count as bonded within 1.22 times the sum of their covalent radii plus 0.1 Å, and hollows of different stacking aren't told apart.", "search": "The learned potential PET-MAD began 32 scans, and refined the lowest, which it also tried at 24 other places. Another learned potential climbed from 32 copies of the lowest tops. DFT tried 3 of the lowest paths, and a lower one may exist. Moves between sites and conformers are taken to be faster than the step. One calculator jumped between all these structures, which is the likely cause of any warning on its trajectory's energy.", "known_errors": ["Against 15 barriers of small molecules on Ru, Rh, Ir and NiAl, derived from measurements (three are those of functionals that match molecular beams, one of them RPBE), the mean absolute error was 0.41 eV (46% of the mean size) in rev-vdW-DF2, 0.50 (55%) in r²SCAN+rVV10, 0.35 (39%) in optB88-vdW and 0.16 (18%) in RPBE. On average rev-vdW-DF2 put the 7 from the gas 0.56 eV (77%) too low, the 5 splittings on the surface 0.29 eV (31%) too low and the 3 recombinations 0.28 eV (22%) too high. In rev-vdW-DF2, 29 differences between them of over 0.2 eV (0.87 on average) were 58% off, and 86% had the right sign. So rev-vdW-DF2 missed our pass mark (0.2 eV and 25%, with differences under 50% off and 85% right in sign). RPBE met it. Trends between faces are barely tested. No measured case had a halogen, a precursor or a large ligand, or was on Mo or a silicide.", "In all 26 whole reactions that were checked against tabulated enthalpies (of metal halides, carbonyls and RuO₄), all four methods put the way from the gaseous precursor to the film too far uphill, by a mean 1.6 to 1.9 eV a molecule (47% to 57% of the mean size). Their spread doesn't show this error, and how it's shared among the steps is unknown.", "A random 162 steps were searched again on PET-MAD alone, about three times as hard and from another seed. In rev-vdW-DF2 its top was over 0.1 eV lower (about 14% of a typical barrier) in 24, and that much higher in 11. Only 10 of the lower ones were converged saddles that lead to the products, and those were at most 0.5 eV lower.", "As a test of the program alone, VASP made r²SCAN+rVV10 single points on the same structures for 1099 steps of smaller fragments without spin. Its barriers differed from our DFT code's by a mean 0.004 eV (0.6% of their mean size), and by at most 0.03."], "outcome": "The top is a saddle that was converged on DFT's forces, with a negative curvature along its mode. DFT relaxations from its two sides gave the structures before and after it. Those could stop at 0.05 eV/Å, so either may be a shelf and no true minimum. It's the highest point of a path of several stages, not all of which DFT followed. The reactants are still whole on both sides of this saddle, so it only changes how they're bound. A further search went on from there towards the products, and its top lies 0.00 eV lower in rev-vdW-DF2.", "top_above_the_reactants_eV": {"r²SCAN+rVV10": 1.4, "optB88-vdW": 1.39, "RPBE": 1.29}, "reaction_energy_eV": {"rev-vdW-DF2": 0.76, "r²SCAN+rVV10": 0.7, "optB88-vdW": 0.74, "RPBE": 0.61, "range": "0.15 eV, 21% of their mean size (0.06 eV without RPBE)", "signs": "agree"}, "rates": {"about": "By transition-state theory, at kT/h over the highest in free energy of the top and the two sides, with no tunnelling, diffusion or count of equivalent paths. Where two fragments meet, a constant is per site, and is to be multiplied by both coverages. The adsorbate's atoms vibrate harmonically on a rigid slab, with imaginary modes and those under 50 cm⁻¹ raised to that, which understates the entropy of what is loosely bound.", "°C": [200, 300, 400], "forward": {"rev-vdW-DF2_zero_point_change_to_the_top_eV": 0.01, "rev-vdW-DF2_prefactor_over_the_top_at_300_°C_per_s": "8.2e+12", "log10_rate_constant_per_s": {"rev-vdW-DF2": [-2.6, 0.2, 2.1], "r²SCAN+rVV10": [-2.2, 0.5, 2.4], "optB88-vdW": [-2.0, 0.6, 2.5], "RPBE": [-1.0, 1.5, 3.2], "range": [1.6, 1.3, 1.1], "range_without_RPBE": [0.6, 0.4, 0.4]}}, "backward": {"rev-vdW-DF2_zero_point_change_to_the_top_eV": -0.02, "rev-vdW-DF2_prefactor_over_the_top_at_300_°C_per_s": "6.3e+12", "log10_rate_constant_per_s": {"rev-vdW-DF2": [5.6, 6.9, 7.8], "r²SCAN+rVV10": [5.5, 6.8, 7.7], "optB88-vdW": [6.0, 7.2, 8.1], "RPBE": [5.7, 6.9, 7.8], "range": [0.5, 0.4, 0.4], "range_without_RPBE": [0.5, 0.4, 0.4]}}}, "in_rev-vdW-DF2": {"apart": {"Sc(MeCp)2*": "Sc to 4 Sc and 1 Si; C to 1 Sc (×4); H to 1 Sc (×4)", "Sc(MeCp)*": "Sc to 4 Sc and 1 Si; C to 1 Sc (×2); H to 1 Sc (×2)", "(MeCp)*": "C to 1 Sc (×6)"}, "along_the_path": {"before": {"eV_against_the_top_on_the_structures_mesh": -0.44, "parting_Sc1–C26_Å": 2.48, "bonded": "Sc to 2 Sc and 1 Si; C to 1 Sc (×4)"}, "top": {"eV_against_the_top_on_the_structures_mesh": 0.0, "parting_Sc1–C26_Å": 2.48, "bonded": "Sc to 2 Sc and 1 Si; C to 1 Sc (×3); H to 1 Sc"}, "after": {"eV_against_the_top_on_the_structures_mesh": -0.42, "parting_Sc1–C26_Å": 2.49, "bonded": "Sc to 4 Sc and 1 Si; C to 1 Sc (×3)"}}, "at_the_top": {"bonds_to_the_slab_Å": {"Sc1–Si(s)": [2.77], "Sc1–Sc(s)": [3.35, 3.42], "C7–Sc(s)": [2.77], "C9–Sc(s)": [2.72], "C15–Sc(s)": [2.68], "H16–Sc(s)": [2.25]}, "own_bonds_Å": {"C2–C6": 1.49, "C6–C7": 1.42, "C7–C9": 1.42, "Sc1–C11": 2.47, "C9–C11": 1.42, "Sc1–C13": 2.52, "C6–C13": 1.42, "C11–C13": 1.43, "Sc1–C19": 2.49, "C15–C19": 1.49, "Sc1–C20": 2.49, "C19–C20": 1.42, "Sc1–C22": 2.53, "C20–C22": 1.42, "Sc1–C24": 2.51, "C22–C24": 1.41, "Sc1–C26": 2.48, "C24–C26": 1.42}, "bader_charge_e": -0.27, "bader_charges_e": {"Sc1": 1.36, "C2": 0.02, "C6": -0.05, "C7": -0.15, "C9": -0.2, "C11": -0.19, "C13": -0.2, "C15": -0.04, "C19": -0.15, "C20": -0.17, "C22": -0.11, "C24": -0.15, "C26": -0.24}, "work_function_eV": {"clean": 2.94, "with_it": 2.99}, "d_band_centre_of_the_bonded_atoms_when_clean_eV": 1.38, "moment_of_the_cell_μB": 0.55, "largest_move_of_a_slab_atom_Å": 0.15, "wavenumbers_cm-1": "68i 41 48 54 79 94 99 101 122 130 152 187 192 252 258 270 301 311 316 329 384 565 585 588 593 606 627 634 686 725 757 769 782 815 830 840 871 914 918 934 943 966 995 1009 1012 1019 1038 1056 1067 1185 1210 1223 1231 1307 1328 1332 1338 1367 1379 1386 1404 1409 1431 1445 1463 1469 1488 2771 2787 2852 2935 2950 2989 3009 3060 3089 3107 3110 3117 3141 3164", "structure_Å": "Sc1 0.00 0.00 2.47; C2 2.61 3.20 3.27; H3 2.28 3.61 2.29; H4 1.96 3.61 4.05; H5 3.63 3.57 3.44; C6 2.57 1.71 3.25; C7 3.39 0.85 2.47; H8 4.33 1.14 2.00; C9 3.05 -0.50 2.76; H10 3.58 -1.38 2.42; C11 2.05 -0.48 3.77; H12 1.73 -1.36 4.32; C13 1.75 0.88 4.06; H14 1.10 1.25 4.85; C15 -3.60 0.33 2.60; H16 -3.97 -0.25 1.72; H17 -4.45 0.30 3.31; H18 -3.49 1.41 2.34; C19 -2.37 -0.30 3.16; C20 -1.67 0.17 4.31; H21 -1.84 1.12 4.81; C22 -0.78 -0.85 4.73; H23 -0.10 -0.78 5.57; C24 -0.87 -1.92 3.82; H25 -0.30 -2.85 3.85; C26 -1.85 -1.60 2.85; H27 -2.29 -2.27 2.10; Si(s) -0.27 0.26 -0.28; Sc(s) -0.63 -2.38 0.09; Sc(s) 2.40 -0.25 0.13; Sc(s) -2.92 0.82 0.05"}}, "notes": ["Whatever has over nine atoms other than H is in a wider cell than the rest. Each energy is taken against its own cell's clean slab."], "run_times": ["a search for a fragment's poses with the learned potential PET-MAD (115 atoms): 1,143 s on 16 vCPUs (Intel Xeon).", "a search for a step's saddles with the learned potential PET-MAD, 2 runs (115 atoms): 1,358 to 3,280 s each on 16 vCPUs (AMD EPYC).", "rev-vdW-DF2 search for a saddle and its ends in our DFT code, with the learned potential PET-MAD choosing the steps, 3 runs (115 atoms): 723 to 12,427 s each on 16 vCPUs (AMD EPYC, Intel Xeon).", "rev-vdW-DF2 relaxation of a slab in our DFT code (88 atoms): 95 s on 16 vCPUs (Intel Xeon).", "rev-vdW-DF2 single point on a slab in our DFT code, with a search for lower electronic states, 3 runs (88 to 115 atoms): 34 to 690 s each on 16 vCPUs (AMD EPYC).", "r²SCAN+rVV10 single point on a slab in our DFT code, with a search for lower electronic states, 2 runs (88 to 115 atoms): 173 to 435 s each on 16 vCPUs (AMD EPYC, Intel Xeon).", "optB88-vdW single point on a slab in our DFT code, with a search for lower electronic states, 2 runs (88 to 115 atoms): 49 to 548 s each on 16 vCPUs (AMD EPYC).", "RPBE single point on a slab in our DFT code, with a search for lower electronic states, 2 runs (88 to 115 atoms): 48 to 368 s each on 16 vCPUs (Intel Xeon).", "searches for saddles and their ends with a learned potential, and not DFT (115 atoms): 22 s on one shared H100.", "rev-vdW-DF2 force constants of an adsorbate by finite differences in our DFT code, 5 runs (115 atoms): 1,432 to 3,516 s each on 16 vCPUs (AMD EPYC, Intel Xeon)."]}